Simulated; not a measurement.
{"formula": "Ba3GeS5", "space_group": "Pnma", "property": "relaxed structure and ground state", "method": {"name": "r²SCAN+D4", "program": "dft", "in_general": "The crystal is relaxed with density functional theory in a plane-wave PAW code, using r²SCAN+D4, with spin. That is r²SCAN, a meta-GGA functional, with the D4 correction for dispersion forces. DFT starts from a learned potential's guess (PET-MAD or PET-OMat) where that lies near the starting structure, and from the starting structure too where the guess goes far. A few collinear magnetic orders are tried wherever a moment survives, and the relaxation keeps the starting symmetry unless such an order lowers it. All this is at 0 K, for perfectly ordered crystals, without zero-point energy, spin–orbit coupling or a Hubbard U. D4 adds an attraction between pairs of atoms, whose strength goes by their elements, their numbers of neighbours and their estimated charges, and a term for triples. For many elements the pairs' strength can change abruptly with the number of neighbours, which put steps of up to 40 meV per atom in the energies of their measured crystals as we scaled the cells. Such steps turned up with Be, Na, Mg, K, Ca, Cr, Mn, Fe, Co, Ni, Rb, Sr, Tc, Ru, Pd, In, Sn, Cs, Ba, Eu, Re, Os, Tl and Pb, though seldom with some of them. Smaller ones, of up to about 7 meV per atom, also turned up with some of the other elements, most often Mo and W."}, "notes": ["The dispersion term of r²SCAN+D4 can change abruptly with an atom's number of neighbours. As we scaled measured crystals' cells, this put steps of up to 10 meV per atom in the energies of some with Ba. We didn't check this crystal or its elements' references for such a step. One could make its cell and energy wrong."], "structure": {"cell": {"a": 12.044, "b": 9.572, "c": 8.629}, "sites": [["Ba", "4c", 0.02, 0.25, 0.1135], ["Ba", "8d", 0.1824, 0.0181, 0.5766], ["Ge", "4c", 0.4011, 0.25, 0.8051], ["S", "4c", 0.2198, 0.25, 0.8494], ["S", "4c", 0.266, 0.25, 0.3184], ["S", "4c", 0.4987, 0.25, 0.019], ["S", "8d", 0.0557, 0.5599, 0.1794]], "relaxed_in": "r²SCAN+D4", "starting_structure": "a measured one from the Crystallography Open Database", "before_relaxation": {"space_group": "Pnma", "cell": {"a": 12.053, "b": 9.55, "c": 8.598}, "sites": [["Ba", "4c", 0.0215, 0.25, 0.1114], ["Ba", "8d", 0.1808, 0.0182, 0.5771], ["Ge", "4c", 0.4008, 0.25, 0.805], ["S", "4c", 0.2196, 0.25, 0.851], ["S", "4c", 0.2664, 0.25, 0.3186], ["S", "4c", 0.4972, 0.25, 0.0214], ["S", "8d", 0.0571, 0.5592, 0.1806]]}}, "values": {"volume_Å3_per_atom": 27.63, "density_g_per_cm3": 4.31, "formation_energy_eV_per_atom": -1.889, "band_gap_eV": 2.53, "least_direct_gap_eV": 2.62, "magnetic_order": "none"}, "measured": ["Measured at an unlisted temperature: a = 12.053 Å, b = 9.550 Å and c = 8.598 Å (Pan et al., Journal of Solid State Chemistry, 2014; COD 1562237). The relaxed volume is 0.5% larger. In the measured cell, the relaxed fractional coordinates put every atom within 0.03 Å of its measured place."], "notes_on_the_results": {"notes": ["Relaxed Ba₃GeS₅: space group Pnma, 36 atoms in the primitive cell, 27.63 Å³ per atom, 4.31 g/cm³", "Neighbours: Ba1 has 8 S at 3.05 to 3.45 Å [BaS₈ triangular dodecahedron]. Ba2 has 9 S at 3.24 to 3.83 Å and 1 Ge at 3.62 Å. Ge has 4 S (2 at 2.18, 1 at 2.19 and 1 at 2.22 Å) [GeS₄ tetrahedron, angles 107 to 113°]. S1 and S3 have 1 Ge at 2.19 to 2.22 Å and 5 Ba at 3.18 to 3.44 Å. S2 has 6 Ba at 3.12 to 3.45 Å. S4 has 1 Ge at 2.18 Å and 5 Ba at 3.05 to 3.83 Å.", "Formation energy: −1.889 eV per atom, from bcc Ba (space group Im-3m), Ge (space group Fd-3m) and orthorhombic S₈ (space group Fddd).", "Magnetism: no moments survive from a start with parallel spins.", "Band gap (r²SCAN+D4): 2.53 eV, indirect, from Γ to a point near k = (0, 0, 0.43). The least direct gap is 2.62 eV, at a point near k = (0, 0, 0.33). Here k is in the reciprocal axes of the conventional cell."]}, "run_times": {"this_calculation": ["The learned potential PET-MAD, first guess at the structure, which DFT may not use (36 atoms): 13 s on 4 vCPUs (AMD EPYC).", "r²SCAN+D4 single point, 2 runs (36 atoms): 11 s (12 k-points, spin-polarised) and 12 s (54 k-points) on 16 vCPUs (AMD EPYC).", "r²SCAN+D4 relaxation (36 atoms, 12 k-points, 6 steps): 13 s on 16 vCPUs (AMD EPYC).", "r²SCAN+D4 single point with band energies, 3 runs (36 atoms, 12 k-points): from 12 s (bands at 15 k-points) to 26 s (bands at 48 k-points) on 16 vCPUs, summing to 60 s.", "Together these used 26 vCPU-minutes."]}}